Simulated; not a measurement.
{"formula": "HoCl2F", "space_group": "Immm", "property": "effective masses", "method": {"name": "r²SCAN+rVV10 without spin–orbit coupling or phonons, as the bare bands' conductivity masses, averaged over each edge's carriers at 300 K", "program": "Our DFT code and BoltzTraP2 26.3.1", "known_error": "We have no test with 4f electrons in the core, and in our tests against HSE06 with spin–orbit coupling, r²SCAN's mean masses were 8% off for the electrons of 12 semiconductors and 13% off for the holes of nine, which were mostly too light."}, "notes": ["The layers lie in the ab plane.", "A carrier's mass is the harmonic mean over directions.", "The distance to the next band is the least at one k-point, among the states within 0.1 eV of the edge.", "Real 4f levels, which are left out, can lie within the gap, and then take the place of a band edge.", "Coordinates of k are in the reciprocal axes of the conventional cell.", "The remaining notes are on the crystal's structure and ground state.", "Ho is calculated as trivalent, with its 4f electrons held in the core, so their moment and levels are left out. Its PAW file is pslibrary's, regenerated with an added f projector that was set by agreement with VASP.", "The gap in r²SCAN+rVV10 is usually too narrow, but the 4f levels that are left out, above all Pr's and Tb's, can really lie inside a wide gap, and make the real one narrower still."], "caution": "Some of these results are doubtful; see the notes after them.", "structure": {"cell": {"a": 3.948, "b": 4.28, "c": 11.376}, "sites": [["Ho", "2a", 0, 0, 0], ["Cl", "4j", 0.5, 0, 0.1536], ["F", "2d", 0.5, 0, 0.5]], "relaxed_in": "r²SCAN+rVV10", "starting_structure": "a calculated one from the Alexandria database"}, "values": {"electron_mass_mₑ": 0.76, "electron_masses_by_direction_mₑ": {"along a": 0.43, "along c": 0.79, "along b": 2.9}, "electron_mass_within_layers_mₑ": 0.74, "electron_density_of_states_mass_mₑ": 0.97, "effective_density_of_conduction_states_at_300_K_per_cm3": 2.4e+19, "conduction_bottom_at": "zone-boundary point k = (0, 0, 1)", "distance_to_the_next_conduction_band_eV": 1.74, "hole_mass_mₑ": 2.6, "hole_masses_by_direction_mₑ": {"along a": 1.8, "along c": 2.0, "along b": 13}, "hole_mass_within_layers_mₑ": 3.2, "hole_density_of_states_mass_mₑ": 4.8, "effective_density_of_valence_states_at_300_K_per_cm3": 2.7e+20, "valence_top_at": "near k = (0, 0.38, 0)", "distance_to_the_next_valence_band_eV": 0.06}, "ground_state": {"method": "r²SCAN+rVV10", "program": "our DFT code", "energy_above_hull_meV_per_atom": 54, "magnetic_order_without_4f_moments": "none"}, "notes_on_the_results": {"notes": ["HSE06 puts the valence top near k = (0, 0.3, 0), so the holes' masses may differ from these.", "The remaining notes are on the crystal's structure and ground state.", "The crystal lies 54 meV per atom above another structure of this formula, one built by analogy with a form of TbCl₂F, in space group C2/c."]}, "run_times": {"this_property": ["Our DFT code, r²SCAN+rVV10 single point with band energies, 6 runs (4 atoms, 120 k-points): from 8 s (bands at 98 k-points) to 18 s (bands at 289 k-points) on 4 vCPUs (Intel Xeon), summing to 62 s.", "BoltzTraP2, band interpolation and Boltzmann transport (4 atoms, 4 bands, 596 irreducible k-points): 8 s on 4 vCPUs (AMD EPYC).", "Together these used 4.7 vCPU-minutes."]}}